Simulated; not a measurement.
{"formula": "BaPdZnGe2", "space_group": "I-4m2", "property": "relaxed structure and formation energy", "method": {"name": "r²SCAN", "program": "dft", "known_error": "On alloys and other crystals with few anions or none in our tests, it missed measured formation enthalpies by 0.05 eV per atom and volumes by 1.5% on average. Its competing phases and elements may have used any of our builds. Put on one zero, their energies agreed within 0.13 meV per atom in nine of ten, but about one magnetic run in fifty ended in another state."}, "notes": ["A learned potential took the relaxation's first steps, and DFT finished it. No distortion of lower symmetry was looked for, except any that an order of spins or orbitals brings, so the crystal may be unstable against one.", "The hull is built from a list of measured and predicted phases of these elements, in the same method. Most of those were relaxed by a learned potential and then loosely by DFT, which in a few left the potential's cell as it was.", "In our tests the cohesive energies of 22 transition metals missed by 0.4 eV per atom on average, and a compound carries its elements' errors in proportion.", "The states at the Fermi level are averaged over about 0.1 eV.", "Our list of phases has no other structure of this formula, so none was compared."], "structure": {"cell": {"a": 4.455, "c": 10.749}, "sites": [["Ba", "2a", 0, 0, 0], ["Pd", "2c", 0, 0.5, 0.25], ["Zn", "2d", 0, 0.5, 0.75], ["Ge", "4e", 0, 0, 0.3728]], "relaxed_in": "r²SCAN", "before_relaxation": {"source": "a calculated one from the Alexandria database", "space_group": "I-4m2", "cell": {"a": 4.491, "c": 10.856}, "sites": [["Ba", "2a", 0, 0, 0], ["Pd", "2c", 0, 0.5, 0.25], ["Zn", "2d", 0, 0.5, 0.75], ["Ge", "4e", 0, 0, 0.3732]]}}, "values": {"formation_energy_eV_per_atom": -0.559, "energy_above_hull_meV_per_atom": 58, "cohesive_energy_eV_per_atom": 3.63, "band_gap_eV": 0.0, "states_at_fermi_level_per_eV_per_atom": 0.36, "unenhanced_sommerfeld_coefficient_mJ_per_K2_per_mol_of_atoms": 0.84, "density_g_per_cm3": 7.07, "volume_Å3_per_atom": 21.34, "magnetic_order": "none", "dimensions_of_bonding": 3, "is_polar": false, "nearest_neighbours_Å": {"Pd–Ge": 2.59, "Zn–Ge": 2.59, "Ba–Ge": 3.43}, "neighbours": {"Ba": "8 Ge at 3.43 Å, 4 Pd at 3.49 Å and 4 Zn at 3.49 Å [2 more Ge at 4.01 Å]", "Pd": "4 Ge at 2.59 Å, 4 Zn at 3.15 Å and 4 Ba at 3.49 Å", "Zn": "4 Ge at 2.59 Å, 4 Pd at 3.15 Å and 4 Ba at 3.49 Å", "Ge": "2 Pd at 2.59 Å, 2 Zn at 2.59 Å, 1 Ge at 2.74 Å and 4 Ba at 3.43 Å [1 more Ba at 4.01 Å]"}, "lowest_mixture_of_other_formulas": [{"formula": "BaGe2", "space_group": "Pnma", "share_of_atoms": 0.6, "formation_energy_eV_per_atom": -0.631, "structure_is_from": "the Materials Project"}, {"formula": "PdZn", "space_group": "P4/mmm", "share_of_atoms": 0.4, "formation_energy_eV_per_atom": -0.596, "structure_is_from": "the Materials Project"}], "energy_above_that_mixture_meV_per_atom": 58}, "notes_on_the_results": {"notes": ["The formation energy is relative to bcc Ba, fcc Pd (ferromagnetic in r²SCAN, unlike the real metal; the moments lower that metal by about 10 meV per Pd atom), hcp Zn and diamond Ge.", "No lower state came from starting with parallel or opposed spins."]}, "run_times": {"relaxation_and_ground_state": ["The learned potential PET-MAD, first guess at the structure, which DFT may not use (5 atoms): 11 s on 4 vCPUs (Intel Xeon).", "r²SCAN single point, 8 runs: from 7 s (5 atoms, 288 k-points, light settings) to 19 s (10 atoms, 144 k-points, spin-polarised, light settings) on 4 vCPUs (AMD EPYC), summing to 98 s.", "r²SCAN single point (10 atoms, 144 k-points, spin-polarised, light settings): 9 s on 16 vCPUs (AMD EPYC).", "r²SCAN relaxation (5 atoms, 400 k-points, 5 steps): 16 s on 4 vCPUs (AMD EPYC).", "r²SCAN single point with band energies (5 atoms, 400 k-points, bands at 184 k-points): 28 s on 4 vCPUs (AMD EPYC).", "Together these used 13 vCPU-minutes."]}}